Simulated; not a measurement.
{"formula": "Ca5(BO3)3F", "space_group": "Cm", "property": "relaxed structure and ground state", "method": {"name": "AM05", "program": "VASP 6.6.1", "in_general": "The crystal is relaxed with density functional theory in VASP, a plane-wave PAW code, using AM05, a GGA functional, with spin. DFT starts from a learned potential's guess (PET-MAD or PET-OMat) where that lies near the starting structure, and from the starting structure too where the guess goes far. A few collinear magnetic orders are tried wherever a moment survives, and the relaxation keeps the starting symmetry unless such an order lowers it. All this is at 0 K, for perfectly ordered crystals, without zero-point energy, spin–orbit coupling, a Hubbard U or long-range dispersion forces. VASP gives the energies, forces and stresses, and our own optimiser moves the atoms and the cell, with the stress corrected for the finite cutoff."}, "values": {"volume_Å3_per_atom": 12.57, "density_g_per_cm3": 2.91, "band_gap_eV": 4.4, "least_direct_gap_eV": 4.4, "magnetic_order": "none"}, "structure": {"cell": {"a": 8.118, "b": 16.062, "c": 3.531, "beta": 100.64}, "sites": [["Ca", "2a", 0, 0, 0], ["Ca", "4b", 0.1103, 0.3819, 0.2864], ["Ca", "4b", 0.2335, 0.1776, 0.6337], ["B", "2a", 0.3531, 0, 0.6712], ["B", "4b", 0.4163, 0.3033, 0.0425], ["O", "2a", 0.1803, 0, 0.5854], ["O", "4b", 0.0543, 0.1455, 0.0596], ["O", "4b", 0.2608, 0.3265, 0.8383], ["O", "4b", 0.4279, 0.2268, 0.2254], ["O", "4b", 0.4399, 0.0744, 0.7149], ["F", "2a", 0.7938, 0, 0.388]], "relaxed_in": "AM05", "starting_structure": "a measured one from the Crystallography Open Database", "before_relaxation": {"space_group": "Cm", "cell": {"a": 8.129, "b": 16.051, "c": 3.539, "beta": 100.94}, "sites": [["Ca", "2a", 0, 0, 0], ["Ca", "4b", 0.1125, 0.3825, 0.2958], ["Ca", "4b", 0.2343, 0.1782, 0.6337], ["B", "2a", 0.3556, 0, 0.674], ["B", "4b", 0.42, 0.3043, 0.047], ["O", "2a", 0.1826, 0, 0.581], ["O", "4b", 0.0566, 0.1439, 0.055], ["O", "4b", 0.263, 0.3278, 0.843], ["O", "4b", 0.4359, 0.2293, 0.235], ["O", "4b", 0.444, 0.0737, 0.722], ["F", "2a", 0.7952, 0, 0.388]]}}, "measured": ["Measured at an unlisted temperature: a = 8.129 Å, b = 16.051 Å, c = 3.539 Å and β = 100.94° (Acta Crystallographica C 45, 1861, 1989; COD 2018872). The relaxed volume is 0.2% smaller. In the measured cell, the relaxed fractional coordinates put every atom within 0.06 Å of its measured place."], "notes_on_the_results": {"notes": ["Relaxed Ca₅(BO₃)₃F: space group Cm, 18 atoms in the primitive cell, 12.57 Å³ per atom, 2.91 g/cm³", "Neighbours: Ca1 has 4 O (1 at 2.25, 1 at 2.30 and 2 at 2.38 Å) and 2 F at 2.35 and 2.48 Å [CaO₄F₂ octahedron, angles 81 to 102°]. Ca2 has 5 O at 2.27 to 2.35 Å and 1 F at 2.40 Å [CaO₅F octahedron, angles 80 to 99°]. Ca3 has 8 O (6 at 2.32 to 2.50 and 2 at 2.89 to 3.04 Å). B1 and B2 have 3 O at 1.38 Å. O1 has 1 B at 1.38 Å and 4 Ca (1 at 2.25, 1 at 2.30 and 2 at 2.89 Å). O2, O3 and O5 have 1 B at 1.38 Å and 3 Ca at 2.28 to 2.50 Å. O4 has 1 B at 1.38 Å and 4 Ca (3 at 2.27 to 2.50 and 1 at 3.04 Å). F has 4 Ca (1 at 2.35, 2 at 2.40 and 1 at 2.48 Å). The shortest Ca–B distance is 2.75 Å and Ca–Ca 3.53 Å.", "Elemental O couldn't be calculated in AM05, so there is no formation energy.", "Elemental F couldn't be calculated in AM05, so there is no formation energy.", "Magnetism: no moments survive from a start with parallel spins.", "Band gap (AM05): 4.40 eV, direct, at Γ."]}, "run_times": {"this_calculation": ["VASP, AM05 single point, 2 runs (18 atoms): 38 s (20 k-points, spin-polarised, light settings) and 63 s (84 k-points) on 32 vCPUs.", "The learned potential PET-OMat, finite-difference Hessian to precondition DFT's relaxation (18 atoms): 14 s on 4 vCPUs (AMD EPYC).", "VASP, AM05 relaxation (18 atoms, 20 k-points, 3 steps): 75 s on 32 vCPUs (Intel Xeon).", "VASP, AM05 single point with band energies (18 atoms, 48 k-points, bands at 99 k-points): 1.7 min on 32 vCPUs (AMD EPYC).", "Together these used 2.5 vCPU-hours."]}}